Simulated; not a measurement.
{"formula": "Y6WO12", "space_group": "R-3", "property": "relaxed structure and formation energy", "method": {"name": "r²SCAN", "program": "dft", "known_error": "On oxides and halides in our tests, it missed measured formation enthalpies by 0.07 eV per atom and volumes by 1% on average. Its competing phases and elements may have used one too. Put on one zero, their energies agreed within 0.13 meV per atom in nine of ten, but about one magnetic run in fifty ended in another state."}, "notes": ["A learned potential took the relaxation's first steps, and DFT finished it. No distortion of lower symmetry was looked for, except any that an order of spins or orbitals brings, so the crystal may be unstable against one.", "The values with spin–orbit coupling rest on a further run, with no atom moved. All the others leave it out.", "The hull is built from a list of measured and predicted phases of these elements, in the same method. Most of those were relaxed by a learned potential and then loosely by DFT, which in a few left the potential's cell as it was.", "In our tests the cohesive energies of 22 transition metals missed by 0.4 eV per atom on average, and a compound carries its elements' errors in proportion.", "A label such as O1 counts that element's sites, in the structure's order.", "The formation energy is relative to hcp Y (ferromagnetic in r²SCAN, unlike the real metal; the moments lower that metal by about 40 meV per Y atom), bcc W and O₂ molecules.", "Our list of phases has no other structure of this formula, so none was compared.", "In a wide-gap oxide of Ti, V, Nb, Ta, Mo or W, the gap in r²SCAN is typically 0 to 15% below the measured edge of absorption, by our tests."], "values": {"formation_energy_eV_per_atom": -3.627, "energy_above_hull_meV_per_atom": 0, "cohesive_energy_eV_per_atom": 7.14, "band_gap_eV": 3.49, "gap_is_direct": false, "least_direct_gap_eV": 3.55, "density_g_per_cm3": 5.89, "volume_Å3_per_atom": 13.5, "magnetic_order": "none", "formation_energy_with_spin_orbit_eV_per_atom": -3.624, "band_gap_with_spin_orbit_eV": 3.4, "least_direct_gap_with_spin_orbit_eV": 3.45, "dimensions_of_bonding": 3, "is_polar": false, "nearest_neighbours_Å": {"W–O": 1.94, "Y–O": 2.18}, "neighbours": {"Y": "7 O at 2.18 to 2.68 Å", "W": "6 O at 1.94 Å [WO₆ octahedron, angles 86 to 94°]", "O1": "4 Y at 2.18 to 2.29 Å", "O2": "1 W at 1.94 Å and 3 Y (1 at 2.37, 1 at 2.42 and 1 at 2.68 Å)"}, "shortest_distances_of_other_pairs_Å": {"Y–Y": 3.54, "Y–W": 3.59}, "lowest_mixture_of_other_formulas": [{"formula": "Y10W2O21", "space_group": "Pbcn", "share_of_atoms": 0.868, "formation_energy_eV_per_atom": -3.58, "structure_is_from": "the Materials Project"}, {"formula": "Y2O3", "space_group": "Ia-3", "share_of_atoms": 0.132, "formation_energy_eV_per_atom": -3.871, "structure_is_from": "the Materials Project"}], "energy_above_that_mixture_meV_per_atom": -9}, "measured": ["Measured at an unlisted temperature: a = 9.750 Å and c = 9.309 Å (Diot et al., Powder Diffraction 15, 220, 2000; COD 1525900). The relaxed volume is 0.4% larger. In the measured cell, the relaxed fractional coordinates put every atom within 0.08 Å of its measured place.", "Measured on Y6WO12 (Fm-3m): density 6000 kg/m³.", "Measured on Y6WO12 (Fm-3m): density 6 g/cm³.", "Measured on Y6WO12 (Fm-3m): density 6000 kg/m³, or 6 g/cm³.", "Measured: formation enthalpy -6694 kJ/mol.", "Measured: volume 13.48 Å³/atom (diffraction).", "Measured: volume 13.45 Å³/atom (diffraction)."], "structure": {"cell": {"a": 9.762, "c": 9.324}, "sites": [["Y", "18f", 0.0419, 0.2545, 0.6439], ["W", "3a", 0, 0, 0], ["O", "18f", 0.0318, 0.2234, 0.4002], ["O", "18f", 0.0374, 0.1824, 0.8878]], "relaxed_in": "r²SCAN", "before_relaxation": {"source": "a measured one from the Crystallography Open Database", "space_group": "R-3", "cell": {"a": 9.75, "c": 9.309}, "sites": [["Y", "18f", 0.0416, 0.254, 0.6446], ["W", "3a", 0, 0, 0], ["O", "18f", 0.0313, 0.2217, 0.402], ["O", "18f", 0.04, 0.184, 0.8795]]}}, "notes_on_the_results": {"notes": ["Through its 7 O, Y shares edges with 8 Y and 1 W, and corners with 2 Y and 1 W. Through its 6 O, W shares edges with 6 Y, and corners with 6 Y.", "The relaxed crystal is itself among the listed phases, one from the Materials Project, and the Materials Project or the COD lists a sample in its space group.", "No moments survive from a start with parallel spins.", "The band gap is indirect, from a point near k = (0.47, −0.4, 0.17) to a point near k = (0.02, 0.92, 0.04). The least direct gap lies at a point near k = (0.53, 0.27, 0.07). Here k is in the reciprocal axes of the conventional cell."]}, "run_times": {"relaxation_and_ground_state": ["r²SCAN single point (19 atoms, 54 k-points, spin-polarised): 3 s on one H100 GPU.", "r²SCAN single point, 2 runs (19 atoms): 7 s (3×3×3 k-mesh) and 14 s (160 k-points) on 4 vCPUs.", "r²SCAN relaxation (19 atoms, 54 k-points, 5 steps): 10 s on 16 vCPUs (AMD EPYC).", "r²SCAN single point with band energies, 2 runs (19 atoms, 54 k-points): 7 s (bands at 63 k-points) and 8 s (bands at 53 k-points) on 16 vCPUs (AMD EPYC).", "r²SCAN single point with band energies (19 atoms, 54 k-points, bands at 15 k-points): 10 s on 4 vCPUs (AMD EPYC).", "r²SCAN+SOC single point with band energies (19 atoms, 3×3×3 k-mesh, bands at 12 k-points): 10 s on 16 vCPUs (AMD EPYC).", "Together these used 11 vCPU-minutes and 3 s of an H100."]}}